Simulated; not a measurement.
{"molecule": "Ni(EtCp)2", "what": "The cross section and rate for the ionisation of bis(ethylcyclopentadienyl)nickel by electrons, with its polarisability, in the gas", "formula": "C14H18Ni", "ligands": {"EtCp": "ethylcyclopentadienyl"}, "about": "Each species is calculated as one molecule in vacuum, in its lowest form found. Molecules are chosen to fill series, and some have never been made.", "series": ["The ions of M(EtCp)2, in the gas", "The ions of Ni(EtCp)X, in the gas", "The ions of NiX2, in the gas", "The ions of Ni(EtCp)₂₋ₙHₙ, in the gas", "The ions of Ni(EtCp)₂₋ₙFₙ, in the gas", "The ions of Ni(EtCp)₂₋ₙ(OH)ₙ, in the gas"], "method": {"structure": "The lowest form found of the neutral, a triplet, from starts that the learned potential OrbMol-v2 proposed. It was relaxed in ωB97X-D3(BJ), in PySCF.", "cross_section": "The binary-encounter-Bethe (BEB) model of Kim and Rudd (Phys. Rev. A 50, 3954), a formula with no fitted constant, on the binding and kinetic energies of Hartree–Fock orbitals from PySCF 2.15.1. Those are in def2-TZVP. The level with the largest share (84%) of the orbital that ωB97X-D3(BJ)'s ion lacks is moved to ωB97M-V's vertical ionisation energy, as is any that lies above that, and the others keep Hartree–Fock's energies, which are often too deep. The rates depend strongly on those levels, so they're rougher than the peak. It's the total over all the ions that a collision gives, but leaves out excitation followed by autoionisation. Orbitals of like energies are listed together. Atoms beyond Ne have that basis uncontracted, and SBKJC core potentials, after Huo and Kim (Chem. Phys. Lett. 319, 576). Ionisation from those cores is left out.", "on_G₀W₀'s_levels": "The same sum, on ωB97X-D3(BJ)'s orbitals in that basis, with their binding energies from PySCF's G₀W₀ (density-fitted, by analytic continuation), and with no level moved. Each estimates a band of the photoelectron spectrum, without spin–orbit coupling, though beyond about 20 eV a real band often breaks up into satellites. Levels that DFT puts deeper than 40 eV only keep DFT's energies, and are marked so. A level's make-up is Löwdin's, in the free atoms' orbitals. Each spin has levels of its own, which only roughly stand for the ion's multiplets.", "dipole_and_polarisability": "ωB97M-V without its VV10 term, in PySCF, with all electrons in x2c-TZVPPall and diffuse functions. The polarisability is the electronic part alone, from the dipole in small static fields."}, "checks_against_measurements": ["On 1 measured peak cross section of a transition metal's compound, BEB on Hartree–Fock's levels is off by 0.30 Å² (2.0%), but that is too few to judge. BEB on G₀W₀'s levels is off by 9.7%.", "The rates, and the cross sections away from the peak, aren't checked.", "On 23 measured first photoelectron bands of transition metals' compounds (mostly closed shells), G₀W₀ is off by a mean of 0.25 eV (2.6%) and at most 0.7 eV, which passes the limit of 5% that was set beforehand. Their deeper levels aren't checked.", "On 16 measured polarisabilities (of hydrides, halides, three metallocenes and OsO4), ωB97M-V is off by a mean of 0.31 Å³ (3.6%), which passes the limit of 6% that was set beforehand, as do its trends. It had no case like this one, so this counts as unchecked."], "doubts": ["Some of these results are doubtful; see the notes after them."], "vertical_ionisation_energy_eV": {"ωB97M-V": 6.6, "PBE0-D3(BJ)": 6.43, "r²SCAN-D4": 6.1, "B2GP-PLYP-D3(BJ)": 6.62}, "Hartree–Fock_orbitals_[binding_eV,kinetic_eV,electrons]": [[7.3, 46.1, 2, "moved to the ionisation energy"], [8.5, 39.1, 2], [9.1, 28.8, 3], [9.2, 28.3, 1], [13.1, 34.8, 6], [13.3, 38.7, 2], [13.4, 33.3, 4], [14.1, 45.5, 2], [14.2, 36.6, 3], [14.4, 30.3, 1], [14.6, 48.3, 2], [14.7, 38.2, 3], [14.9, 35.0, 3], [15.0, 45.1, 1], [15.1, 182.4, 2], [15.2, 31.4, 1], [15.7, 32.6, 2], [15.7, 40.9, 2], [16.5, 141.0, 1], [16.6, 26.8, 2], [16.9, 33.0, 1], [17.0, 48.0, 1], [17.5, 212.2, 2], [17.7, 125.1, 1], [18.4, 31.5, 1], [18.5, 50.0, 2], [18.9, 82.8, 1], [19.5, 35.9, 1], [19.6, 46.8, 1], [19.6, 51.6, 1], [19.9, 91.8, 1], [20.0, 36.8, 2], [20.0, 39.5, 1], [20.2, 69.3, 1], [20.3, 212.0, 2], [23.0, 37.9, 4], [25.8, 41.1, 6], [26.2, 46.0, 2], [28.5, 36.3, 4], [32.0, 37.9, 4], [85.4, 125.4, 3], [91.7, 127.4, 2], [93.9, 127.9, 1], [132.0, 66.1, 1], [137.9, 66.9, 1], [305.4, 435.9, 28]], "BEB_cross_section_Å²": {"8 eV": 0.387, "10 eV": 1.47, "12 eV": 2.97, "15 eV": 5.68, "20 eV": 12.3, "30 eV": 22.6, "50 eV": 31.7, "70 eV": 33.9, "100 eV": 33.3, "200 eV": 26.9, "500 eV": 16.2, "1000 eV": 9.93}, "its_peak": {"eV": 77, "Å²": 34.0}, "BEB_rate_coefficient_for_Maxwellian_electrons_m³_per_s": {"kT = 2 eV": {"value": 1.8e-15, "with_the_methods'_highest_and_lowest_ionisation_energies": [1.8e-15, 2.2e-15]}, "kT = 3 eV": {"value": 9.8e-15, "with_the_methods'_highest_and_lowest_ionisation_energies": [9.8e-15, 1.1e-14]}, "kT = 5 eV": {"value": 5.1e-14, "with_the_methods'_highest_and_lowest_ionisation_energies": [5.1e-14, 5.4e-14]}, "kT = 10 eV": {"value": 2.4e-13, "with_the_methods'_highest_and_lowest_ionisation_energies": [2.4e-13, 2.4e-13]}}, "on_G₀W₀'s_levels": {"G₀W₀_levels_[binding_eV,kinetic_eV,electrons,make-up]": [[6.6, 78.1, 2, "86% C 2p"], [8.4, 31.8, 2, "94% C 2p"], [8.5, 218.9, 2, "94% Ni 3d"], [8.8, 30.8, 2, "96% C 2p"], [8.8, 72.7, 2, "70% C 2p, 27% Ni 3d"], [9.3, 218.3, 1, "90% Ni 3d"], [9.8, 217.8, 2, "88% Ni 3d"], [10.3, 210.1, 1, "83% Ni 3d"], [11.8, 64.4, 1, "71% C 2p"], [11.9, 53.5, 2, "60% C 2p, 30% H 1s"], [12.0, 48.3, 1, "71% C 2p, 21% H 1s"], [12.1, 36.1, 5, "72% C 2p, 25% H 1s"], [12.2, 53.8, 2, "62% C 2p, 26% H 1s"], [12.2, 82.9, 2, "58% C 2p, 22% Ni 3d"], [12.5, 33.1, 1, "67% C 2p, 30% H 1s"], [12.9, 36.6, 2, "76% C 2p, 21% H 1s"], [13.0, 30.9, 2, "79% C 2p"], [13.0, 44.0, 2, "72% C 2p, 22% H 1s"], [13.5, 35.8, 6, "72% C 2p, 23% H 1s"], [13.5, 81.0, 2, "54% C 2p, 24% Ni 3d"], [13.7, 30.0, 1, "76% C 2p"], [13.8, 51.0, 1, "67% C 2p"], [14.3, 46.0, 1, "66% C 2p"], [14.3, 53.2, 1, "62% C 2p, 22% H 1s"], [14.4, 31.2, 2, "70% C 2p, 23% H 1s"], [15.4, 24.3, 1, "71% C 2p, 21% H 1s"], [15.4, 26.0, 3, "70% C 2p, 24% H 1s"], [16.5, 33.2, 3, "63% C 2p, 21% H 1s"], [16.6, 36.1, 1, "61% C 2p"], [17.5, 33.7, 5, "52% C 2p, 25% H 1s"], [17.8, 36.5, 3, "51% C 2p, 24% C 2s"], [20.3, 37.1, 4, "38% C 2s, 31% C 2p"], [22.1, 41.9, 8, "54% C 2s, 29% C 2p"], [24.5, 36.9, 4, "59% C 2s, 20% H 1s"], [26.8, 38.5, 4, "65% C 2s, 24% C 2p"], [73.1, 125.0, 3, "100% Ni 3p", "DFT's"], [75.6, 126.3, 3, "100% Ni 3p", "DFT's"], [114.1, 65.8, 1, "98% Ni 3s", "DFT's"], [116.4, 66.3, 1, "98% Ni 3s", "DFT's"], [279.5, 435.5, 28, "99% C 1s", "DFT's"]], "BEB_cross_section_Å²": {"8 eV": 0.248, "10 eV": 1.33, "12 eV": 2.83, "15 eV": 6.93, "20 eV": 15.0, "30 eV": 27.1, "50 eV": 37.1, "70 eV": 39.4, "100 eV": 38.7, "200 eV": 31.4, "500 eV": 18.9, "1000 eV": 11.6}, "its_peak": {"eV": 76, "Å²": 39.5}, "BEB_rate_coefficient_for_Maxwellian_electrons_m³_per_s": {"kT = 2 eV": 1.8e-15, "kT = 3 eV": 1.1e-14, "kT = 5 eV": 5.9e-14, "kT = 10 eV": 2.8e-13}, "agreement": "Its first level, at 6.60 eV, is within 1% of ωB97M-V's vertical ionisation energy. Its peak is 16% above that on Hartree–Fock's levels, and its rate at kT = 3 eV is 10% above theirs."}, "in_ωB97M-V": {"dipole_moment_D": 0.47, "mean_polarisability_Å³": 26.2}, "atoms_in_ωB97X-D3(BJ)_Å": "Ni 0.000 0.000 0.000; C 0.137 1.899 1.078; C 1.431 1.551 0.586; C 2.656 1.302 1.428; C 3.690 0.389 0.771; C 1.343 1.508 -0.837; C 0.007 1.830 -1.217; C -0.739 2.073 -0.032; H -0.133 2.008 2.129; H 2.340 0.872 2.393; H 3.126 2.272 1.670; H 4.094 0.837 -0.151; H 3.243 -0.582 0.503; H 4.539 0.202 1.447; H 2.154 1.257 -1.520; H -0.377 1.866 -2.237; H -1.798 2.325 0.019; C -1.603 -1.481 0.098; C -0.802 -1.596 1.272; C -1.282 -1.396 2.687; C -0.174 -1.058 3.683; C 0.514 -1.952 0.852; C 0.520 -2.058 -0.570; C -0.790 -1.768 -1.036; H -2.659 -1.208 0.078; H -2.044 -0.599 2.692; H -1.802 -2.313 3.019; H 0.371 -0.152 3.372; H 0.558 -1.877 3.763; H -0.586 -0.883 4.689; H 1.373 -2.107 1.504; H 1.383 -2.302 -1.190; H -1.112 -1.749 -2.078", "notes_on_the_results": {"doubts": ["In the reference determinant of B2GP-PLYP-D3(BJ), Ni(EtCp)2⁺ at the neutral's structure is a mixture of spins (⟨S²⟩ is 1.41, against 0.75 for a pure doublet), which makes B2GP-PLYP-D3(BJ) less sure."]}, "run_times": ["ωB97X-D3(BJ) relaxations of a neutral species, with its vibrations, and its single points in four functionals and with spin–orbit coupling, and its ions at that structure, its Hartree–Fock orbitals and its dipole in small fields, in PySCF (33 atoms): 7,135 s on 16 vCPUs (AMD EPYC).", "ωB97X-D3(BJ) single points of a neutral and its cation, with the neutral's Hartree–Fock orbitals and G0W0 levels, in PySCF (33 atoms): 2,227 s on 32 vCPUs (Intel Xeon)."]}